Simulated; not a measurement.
{"formula": "Hf2Cr2C3", "space_group": "C2/m", "property": "relaxed structure and formation energy", "method": {"name": "r²SCAN", "program": "dft", "known_error": "On magnetic metals in our tests, it missed measured formation enthalpies by 0.08 eV per atom and volumes by 2% on average. Its competing phases and elements may have used any of our builds. Put on one zero, their energies agreed within 0.13 meV per atom in nine of ten, but about one magnetic run in fifty ended in another state."}, "notes": ["A learned potential took the relaxation's first steps, and DFT finished it. No distortion of lower symmetry was looked for, except any that an order of spins or orbitals brings, so the crystal may be unstable against one.", "The values with spin–orbit coupling rest on a further run, with no atom moved and the spins started along c. All the others leave it out.", "The hull is built from a list of measured and predicted phases of these elements, in the same method. Most of those were relaxed by a learned potential and then loosely by DFT, which in a few left the potential's cell as it was.", "In our tests the cohesive energies of 22 transition metals missed by 0.4 eV per atom on average, and a compound carries its elements' errors in proportion.", "The states at the Fermi level are averaged over about 0.1 eV.", "A label such as C1 counts that element's sites, in the structure's order.", "Our list of phases has no other structure of this formula, so none was compared.", "r²SCAN puts the magnetic metals Cr, Fe and Co too low in energy beside many of their compounds, so one that has been made can seem unstable, most of all where that element is among its competing phases. In our tests, the formation energies of CoSb, Co₂P, Zr₂Co, HfCo₂, FeGe, FeSi and Cr₃Si lay about 0.1 to 0.2 eV per atom above measured ones, but those of Pt's alloys with Cr or Fe (CrPt₃, FePt, FePt₃ and Fe₃Pt) lay about as far below.", "r²SCAN can give a metal moments that are too large, or that the real one lacks, and can choose the wrong order."], "structure": {"cell": {"a": 10.68, "b": 3.148, "c": 5.21, "beta": 109.52}, "sites": [["Hf", "4i", 0.3898, 0, 0.1638], ["Cr", "4i", 0.1552, 0, 0.3366], ["C", "2a", 0, 0, 0], ["C", "4i", 0.2454, 0, 0.7357]], "relaxed_in": "r²SCAN", "before_relaxation": {"source": "a calculated one, made by putting other elements into a structure from the Materials Project or the Crystallography Open Database and relaxing it with the learned potential PET-OMat", "space_group": "C2/m", "cell": {"a": 10.72, "b": 3.115, "c": 5.201, "beta": 110.3}, "sites": [["Hf", "4i", 0.3904, 0, 0.17], ["Cr", "4i", 0.1555, 0, 0.3359], ["C", "2a", 0, 0, 0], ["C", "4i", 0.2454, 0, 0.7375]]}}, "values": {"formation_energy_eV_per_atom": -0.565, "energy_above_hull_meV_per_atom": 56, "cohesive_energy_eV_per_atom": 6.64, "band_gap_eV": 0.0, "states_at_fermi_level_per_eV_per_atom": 0.35, "unenhanced_sommerfeld_coefficient_mJ_per_K2_per_mol_of_atoms": 0.83, "density_g_per_cm3": 10.0, "volume_Å3_per_atom": 11.79, "magnetic_order": "antiferromagnetic", "kind_of_order_is_decided_in_this_method": true, "net_moment_μB_per_formula_unit": 0.0, "formation_energy_with_spin_orbit_eV_per_atom": -0.566, "band_gap_with_spin_orbit_eV": 0.0, "states_at_fermi_level_with_spin_orbit_per_eV_per_atom": 0.35, "dimensions_of_bonding": 3, "is_polar": false, "nearest_neighbours_Å": {"Cr–C": 1.97, "Hf–C": 2.25}, "neighbours": {"Hf": "5 C (1 at 2.25, 2 at 2.29 and 2 at 2.31 Å), 7 Cr at 2.93 to 3.21 Å and 6 Hf at 3.15 to 3.51 Å", "Cr": "4 C (1 at 1.97, 1 at 1.98 and 2 at 2.00 Å), 2 Cr at 2.68 Å and 7 Hf at 2.93 to 3.21 Å [2 more Cr at 3.15 Å]", "C1": "2 Cr at 1.97 Å (180° apart) and 4 Hf at 2.29 Å", "C2": "3 Cr (1 at 1.98 and 2 at 2.00 Å) and 3 Hf (1 at 2.25 and 2 at 2.31 Å)"}, "lowest_mixture_of_other_formulas": [{"formula": "HfC", "space_group": "Fm-3m", "share_of_atoms": 0.571, "formation_energy_eV_per_atom": -1.086, "structure_is_from": "the Materials Project"}, {"formula": "Cr3C2", "space_group": "Pnma", "share_of_atoms": 0.357, "formation_energy_eV_per_atom": -0.004, "structure_is_from": "the Materials Project"}, {"formula": "Cr", "share_of_atoms": 0.071}], "energy_above_that_mixture_meV_per_atom": 56}, "notes_on_the_results": {"notes": ["Through its 5 C, Hf shares edges with 5 Hf and 3 Cr, and corners with 2 Hf (Hf–C–Hf 180°) and 7 Cr. Through its 4 C, Cr shares edges with 3 Hf and 2 Cr, and corners with 7 Hf and 3 Cr (Cr–C–Cr 104 to 180°).", "The formation energy is relative to hcp Hf, antiferromagnetic bcc Cr and graphite."]}, "run_times": {"relaxation_and_ground_state": ["r²SCAN single point, 9 runs (7 atoms): from 12 s (135 k-points, spin-polarised) to 29 s (432 k-points, spin-polarised, light settings) on 4 vCPUs (AMD EPYC), summing to 2.9 min.", "r²SCAN single point, 19 runs (spin-polarised): from 11 s (14 atoms, 216 k-points, light settings) to 31 s (28 atoms, 108 k-points, light settings) on 16 vCPUs (AMD EPYC), summing to 5.6 min.", "r²SCAN relaxation, 5 runs (spin-polarised): from 17 s (14 atoms, 240 k-points, 7 steps) to 35 s (7 atoms, 525 k-points, 6 steps) on 16 vCPUs (AMD EPYC), summing to 2.2 min.", "r²SCAN single point with band energies (14 atoms, 576 k-points, bands at 420 k-points, spin-polarised): 48 s on 16 vCPUs (AMD EPYC).", "r²SCAN single point with density of states (14 atoms, 135 k-points, 1,080-point k-mesh for the density of states, spin-polarised): 21 s on 16 vCPUs (AMD EPYC).", "r²SCAN+SOC single point with density of states (14 atoms, 135 k-points, 1,080-point k-mesh for the density of states): 5.6 min on 16 vCPUs (AMD EPYC).", "Together these used 4.1 vCPU-hours."]}}